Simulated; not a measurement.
{"formula": "Rb4PdSi2O7", "space_group": "P-1", "property": "orbital make-up of the electronic states", "method": {"name": "r²SCAN, with Löwdin's projections of the states", "program": "our DFT code", "known_error": "In our tests on 61 crystals, our DFT code and VASP agreed within 0.05 eV on a centre and 1 point on a share nine times in ten, but another choice of orbitals often changes a share by 10 to 60% of itself, and typically moves a centre by 0.1 eV, or by 0.3 for an early metal's d and 0.7 for a metal's p."}, "notes": ["Our DFT code projects the states on free atoms' orbitals, made orthogonal by Löwdin's method, and our own script averages over energy, so counts and shares are approximate.", "A shell's centre is the mean energy of the middle 80% of its filled states, over all its element's atoms, and its marks are the means around their 10% and 90% points. Its count includes its share of the bonds, so a formally empty shell has one too.", "What a shell has below the lowest energy that is counted, as in the 2s bands of N, O and F, is left out, so its count can be short.", "Energies are from the valence-band top, and states are counted down to −12 eV, or −17 for Rb 4p. A shell may have gaps between its marks, so its centre is a mean and needn't be a level. Weight in a distant band can pull a mark far out, and the centre too.", "The shares of the highest filled and the lowest empty state are means over any states that are degenerate with them. Those within 0.3 eV can differ, since a flatter band nearby can outweigh that state.", "The rest of the states lies in shells that aren't named, such as most elements' outer s, or in no orbital, as between the atoms. Most metals' empty p shells aren't projected on, so their neighbours' counts and shares take in part of that weight.", "These states are calculated without spin–orbit coupling, which would split Rb 4p.", "The remaining notes are on the crystal's structure and ground state.", "In our tests on compounds of Rh, Ir, Pd, Pt or Au with oxygen or a halogen, the gap in r²SCAN was typically 30 to 50% narrower than HSE06's, which may itself be too wide."], "values": {"filled_shells": {"Rb 4p": {"electrons_per_atom": 6.0, "centre_eV": -10.01, "lower_mark_eV": -10.3, "upper_mark_eV": -9.8}, "Pd 4d": {"electrons_per_atom": 8.6, "centre_eV": -1.61, "lower_mark_eV": -4.9, "upper_mark_eV": -0.1}, "Si 3p": {"electrons_per_atom": 0.9, "centre_eV": -4.56, "lower_mark_eV": -8.1, "upper_mark_eV": -1.8}, "O 2p": {"electrons_per_atom": 5.2, "centre_eV": -2.94, "lower_mark_eV": -5.8, "upper_mark_eV": -1.0}}, "shares_within_0.3_eV_of_the_valence_band_top_percent": {"Pd 4d": 53, "O 2p": 44, "Si 3p": 1, "the rest": 2}, "shares_within_0.3_eV_of_the_conduction_band_bottom_percent": {"Pd 4d": 49, "O 2p": 41, "Si 3p": 2, "the rest": 8}, "shares_of_the_highest_filled_state_percent": {"Pd 4d": 51, "O 2p": 46, "Si 3p": 1, "the rest": 2}, "shares_of_the_lowest_empty_state_percent": {"Pd 4d": 50, "O 2p": 38, "Si 3p": 3, "the rest": 9}}, "structure": {"cell": {"a": 6.245, "b": 7.184, "c": 7.205, "alpha": 114.52, "beta": 107.76, "gamma": 99.19}, "sites": [["Rb", "2i", 0.1763, 0.783, 0.4162], ["Rb", "2i", 0.439, 0.7255, 0.957], ["Pd", "1a", 0, 0, 0], ["Si", "2i", 0.2884, 0.2808, 0.4275], ["O", "1h", 0.5, 0.5, 0.5], ["O", "2i", 0.0292, 0.2755, 0.2715], ["O", "2i", 0.3026, 0.2688, 0.6463], ["O", "2i", 0.3256, 0.0711, 0.2416]], "relaxed_in": "r²SCAN", "starting_structure": "a calculated one from the Open Quantum Materials Database"}, "ground_state": {"method": "r²SCAN", "program": "our DFT code", "energy_above_hull_meV_per_atom": 0, "magnetic_order": "none"}, "notes_on_the_results": {"notes": ["The highest energy at which Rb 4p holds most of the states is −9.61 eV, and the next band begins 1.10 eV above that."]}, "run_times": {"this_property": ["Our DFT code, r²SCAN single point with density of states (14 atoms, 100 k-points, 900-point k-mesh for the density of states): 1.8 min on 16 vCPUs (Intel Xeon)."]}}